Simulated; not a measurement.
{"formula": "LaYMg2Au4", "space_group": "R-3m", "property": "plasma frequency and Fermi velocity", "method": {"name": "r²SCAN", "program": "The DFT code and BoltzTraP2 26.3.1", "known_error": "In our tests on 28 metals, its plasma frequencies missed the measured ones by 13% in the median and were mostly too high, most of all in the magnets Fe and FeSn, at 1.7 and 2.6 times the measured."}, "notes": ["BoltzTraP2 interpolated the bands from 1008 irreducible k-points. The sums over the Fermi surface are at 300 K, without spin–orbit coupling. The plasma frequency is Drude's, unscreened. All electrons are taken to have one mean free path λ, which isn't calculated. Correlations that make electrons heavier are left out."], "structure": {"cell": {"a": 4.726, "c": 27.38}, "sites": [["La", "3a", 0, 0, 0], ["Y", "3b", 0, 0, 0.5], ["Mg", "6c", 0, 0, 0.2435], ["Au", "6c", 0, 0, 0.1168], ["Au", "6c", 0, 0, 0.3931]], "relaxed_in": "r²SCAN", "starting_structure": "a calculated one from the Alexandria database"}, "values": {"plasma_frequency_eV": 4.97, "rms_fermi_velocity_1e5_m_per_s": 5.88, "resistivity_times_mean_free_path_1e-16_ohm_m2": 13.3, "lowest_plasma_frequency_eV": 3.88, "highest_plasma_frequency_eV": 5.44, "resistivity_times_mean_free_path_along_best_axis_1e-16_ohm_m2": 11.4, "resistivity_times_mean_free_path_along_worst_axis_1e-16_ohm_m2": 19.8}, "ground_state": {"method": "r²SCAN", "program": "dft", "energy_above_hull_meV_per_atom": 15, "magnetic_order": "none"}, "notes_on_the_results": {"notes": ["The plasma frequency is 5.44 eV in the ab plane and 3.88 along c, with a root mean square of 4.97. On their own k-mesh, these sums have 0.60 states per eV and atom at the Fermi level.", "The resistivity times λ is 11.4 × 10⁻¹⁶ Ω m² in the ab plane and 19.8 along c, with a harmonic mean of 13.3."]}, "run_times": {"this_property": ["r²SCAN single point with band energies (8 atoms, 338 k-points, bands at 50 k-points): 20 s on 4 vCPUs (AMD EPYC).", "r²SCAN single point with band energies, 6 runs (8 atoms, 338 k-points): from 8 s (bands at 144 k-points) to 24 s (bands at 1,008 k-points) on 16 vCPUs (AMD EPYC), summing to 1.7 min.", "BoltzTraP2, band interpolation and Boltzmann transport, 4 runs (8 atoms, 5 bands): from 5 s (50 irreducible k-points) to 11 s (1,008 irreducible k-points) on 4 vCPUs (AMD EPYC), summing to 29 s.", "Together these used 30 vCPU-minutes."]}}